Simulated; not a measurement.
{"material": "amorphous Ge₂₈Sb₁₆Te₂₉Se₂₇", "family": "selector and phase-change alloys", "design": {"base": "Ge", "second": "Sb", "second_percent": 16, "third": "Te", "third_percent": 29, "fourth": "Se", "fourth_percent": 27}, "nominal_atomic_percent": {"Ge": 28.0, "Sb": 16.0, "Se": 27.0, "Te": 29.0}, "method": "One cell of this glass, which learned potentials quenched from the melt and DFT then relaxed. One cell's values scatter about the glass's. The melts were cooled under a load, which was chosen to bring six trial glasses near their measured densities. So fast a quench leaves more disorder than a real glass has, and the composition may really crystallise or unmix. VASP then calculated the cells in r²SCAN+rVV10 at one k-point, without spin. A learned potential proposes how the ions follow a strain or a field, and directions in which it slides are pinned. That can leave one cell's modulus a fifth too high. The moduli are Voigt's averages, an upper bound. Neighbours are counted within 0.4 Å of the sum of their covalent radii but not across four-membered rings, and their means are over the atoms. The mean bond length averages each kind of bond's median. The formation energy is from the elements' crystals and molecules, with no correction. The electrons' responses are plain r²SCAN's. The spectrum is of independent electrons on a finer mesh, with the empty bands raised by HSE06's shift. Tauc's line is fitted where α is 100,000 to 400,000 per cm. The index is at 1550 nm, from that spectrum alone. The index leaves out the defects' absorption, below the Tauc gap or under 0.25 eV in r²SCAN. A nearly gapless cell's index can be a fifth from the others'.", "check_against_measurements": {"summary": "Against measurements on chalcogenide films and glasses, this method's mean error, and its root-mean-square error in a change, were: density 3% low and 4% (32 cases, and 1 with no value); Young's modulus 14% low and 20% (32 cases); index 7% high and 11% (18 cases); dielectric constant κ 4% high and 24% (8 cases, and 2 with no value); Tauc gap 22% low and 29% (27 cases). Over amorphous materials of all sorts, they were 1% high and 2% for 50 bond lengths, and 1% high and 13% for 53 coordination numbers. Between like materials the Tauc gap did no better than predicting no change. There were too few cases to judge dielectric constant κ. No formation energy or thermal conductivity was compared.", "properties": {"density": {"bar": "met", "least_change_taken_as_resolved": "10%"}, "Young's modulus": {"bar": "missed, with an error in a change of 20%, against a bar of 13% and 44% for predicting no change", "least_change_taken_as_resolved": "22%"}, "refractive index": {"bar": "missed, with an error in a change of 11%, against a bar of 3.5% and 22% for predicting no change", "least_change_taken_as_resolved": "13%"}, "mean bond length": {"bar": "missed, with an error in a change of 2.7% among films, against a bar of 2% and 22% for predicting no change", "least_change_taken_as_resolved": "4%"}, "mean coordination number": {"bar": "missed, with an error in a change of 13% (15% among films), against a bar of 10% and 69% for predicting no change", "least_change_taken_as_resolved": "17%"}}, "failed": {"Tauc gap, between like materials": "an error in a change of 29%, against a bar of 9% and 24% for predicting no change"}}, "atoms_in_the_cell": {"Ge": 28, "Sb": 16, "Se": 27, "Te": 29}, "density_g_per_cm3": 5.311, "youngs_modulus_gpa": 24.085, "mean_coordination": 2.78, "mean_bond_length_angstrom": 2.67, "formation_energy_ev_per_atom": -0.058, "bulk_modulus_gpa": 17.554, "shear_modulus_gpa": 9.473, "failures": [], "structure_from_the_learned_potential": {"cubic_cell_side_angstrom": 14.45, "positions_angstrom": {"Ge": [[8.591, 11.024, 12.205], [3.209, 14.275, 7.677], [3.105, 5.235, 2.475], [9.418, 7.223, 11.988], [10.857, 11.575, 7.905], [7.149, 1.189, 6.264], [8.872, 13.083, 8.338], [0.664, 8.336, 11.278], [6.844, 6.797, 6.923], [13.866, 2.218, 2.499], [14.244, 13.214, 1.728], [5.908, 9.701, 5.505], [6.663, 12.369, 1.855], [6.951, 8.57, 14.278], [4.89, 4.275, 7.325], [1.56, 4.836, 10.056], [1.18, 12.293, 12.81], [3.099, 2.12, 12.999], [14.174, 5.536, 3.887], [0.47, 10.458, 7.645], [6.23, 5.362, 0.631], [4.908, 1.251, 9.666], [6.145, 1.954, 2.18], [9.796, 3.946, 3.58], [13.469, 12.574, 9.711], [0.924, 0.959, 10.375], [4.047, 10.352, 7.203], [6.41, 3.549, 13.286]], "Sb": [[3.208, 11.197, 1.494], [13.029, 9.995, 4.785], [3.288, 0.682, 3.414], [10.136, 0.565, 1.797], [0.082, 5.224, 14.405], [10.202, 13.131, 12.307], [14.328, 9.326, 0.646], [2.413, 7.721, 5.21], [12.114, 4.916, 10.361], [10.495, 10.932, 1.545], [9.115, 12.339, 5.103], [5.818, 9.539, 10.338], [8.793, 4.875, 7.235], [10.272, 5.281, 13.659], [12.712, 3.797, 6.349], [8.642, 0.333, 10.416]], "Se": [[14.11, 5.889, 8.979], [2.778, 3.563, 8.471], [5.472, 6.2, 8.748], [7.879, 3.533, 5.161], [0.816, 6.762, 1.976], [14.137, 7.523, 5.484], [2.252, 13.403, 0.487], [13.372, 14.401, 11.224], [4.0, 1.356, 5.829], [1.152, 11.615, 9.774], [0.899, 0.794, 8.026], [6.712, 2.56, 8.384], [6.258, 14.136, 11.018], [8.596, 2.746, 1.587], [5.428, 7.262, 4.987], [5.621, 1.498, 14.228], [9.905, 9.274, 13.211], [8.287, 10.344, 9.965], [9.604, 0.315, 6.714], [4.475, 11.525, 9.242], [8.799, 13.676, 0.006], [2.851, 0.042, 11.425], [7.427, 9.064, 7.325], [0.647, 3.09, 11.501], [1.134, 10.48, 2.825], [13.267, 0.796, 0.626], [5.596, 4.311, 2.681]], "Te": [[11.013, 6.007, 5.843], [7.871, 14.248, 3.45], [8.599, 6.329, 1.263], [1.962, 3.03, 1.441], [2.592, 6.492, 11.726], [11.899, 8.615, 2.491], [10.655, 9.513, 6.284], [4.611, 12.413, 3.725], [12.846, 13.169, 7.251], [6.007, 10.931, 12.904], [11.601, 1.945, 4.463], [8.785, 3.328, 12.228], [4.549, 7.323, 0.463], [2.248, 9.748, 13.153], [8.032, 10.312, 3.085], [11.696, 10.759, 10.254], [13.109, 11.628, 13.932], [10.385, 7.038, 9.556], [2.199, 11.939, 6.139], [12.284, 4.383, 1.465], [11.373, 2.761, 8.637], [2.257, 4.896, 5.122], [4.73, 3.609, 11.298], [0.613, 0.232, 4.199], [6.859, 7.002, 12.066], [13.122, 7.384, 12.937], [11.779, 12.615, 3.426], [6.752, 12.546, 6.88], [2.432, 8.35, 7.989]]}}, "structure_relaxed_by_dft": {"cubic_cell_side_angstrom": 14.531, "positions_angstrom": {"Ge": [[8.584, 11.06, 12.24], [3.006, 14.222, 7.875], [3.098, 5.348, 2.528], [9.453, 7.276, 12.046], [10.944, 11.637, 8.025], [7.205, 1.155, 6.28], [8.992, 13.203, 8.353], [0.667, 8.409, 11.326], [6.781, 6.76, 6.943], [14.044, 2.187, 2.343], [14.466, 13.218, 1.737], [5.923, 9.746, 5.494], [6.699, 12.492, 1.826], [6.944, 8.653, 14.34], [4.921, 4.157, 7.358], [1.578, 4.849, 10.071], [1.223, 12.416, 12.947], [3.126, 2.176, 13.053], [14.218, 5.521, 3.904], [0.451, 10.55, 7.772], [6.243, 5.408, 0.686], [5.027, 1.251, 9.796], [6.122, 1.979, 2.254], [9.946, 3.968, 3.575], [13.574, 12.69, 9.832], [0.91, 0.997, 10.461], [4.029, 10.488, 7.181], [6.451, 3.605, 13.42]], "Sb": [[3.346, 11.147, 1.538], [13.02, 10.086, 4.76], [3.374, 0.79, 3.597], [10.058, 0.549, 1.693], [0.152, 5.271, 14.355], [10.198, 13.175, 12.439], [14.471, 9.367, 0.604], [2.331, 7.783, 5.236], [12.204, 4.916, 10.371], [10.587, 11.011, 1.519], [9.181, 12.405, 5.111], [5.906, 9.528, 10.214], [8.809, 4.85, 7.291], [10.313, 5.417, 13.802], [12.751, 3.858, 6.314], [8.786, 0.317, 10.47]], "Se": [[14.201, 5.858, 8.956], [2.794, 3.494, 8.551], [5.419, 6.116, 8.766], [8.063, 3.499, 5.172], [0.762, 6.76, 1.924], [14.149, 7.546, 5.461], [2.438, 13.362, 0.503], [13.477, 14.5, 11.376], [3.992, 1.19, 6.085], [1.19, 11.742, 9.87], [0.752, 0.846, 8.114], [6.826, 2.538, 8.412], [6.415, 14.252, 11.173], [8.622, 2.785, 1.645], [5.345, 7.296, 5.037], [5.616, 1.56, 14.358], [9.906, 9.319, 13.308], [8.395, 10.346, 9.997], [9.672, 0.368, 6.705], [4.514, 11.547, 9.291], [8.616, 13.794, 14.456], [2.87, 0.068, 11.478], [7.285, 9.054, 7.466], [0.653, 3.14, 11.567], [1.255, 10.376, 2.818], [13.558, 0.674, 0.554], [5.601, 4.341, 2.738]], "Te": [[11.015, 6.05, 5.889], [7.911, 14.334, 3.47], [8.621, 6.4, 1.319], [1.986, 3.118, 1.425], [2.606, 6.547, 11.728], [11.939, 8.69, 2.503], [10.667, 9.622, 6.342], [4.6, 12.604, 3.732], [12.921, 13.25, 7.367], [6.024, 10.967, 12.9], [11.792, 1.96, 4.377], [8.891, 3.392, 12.438], [4.531, 7.356, 0.45], [2.238, 9.829, 13.226], [8.11, 10.419, 3.09], [11.83, 10.854, 10.386], [13.222, 11.759, 14.123], [10.502, 7.081, 9.641], [2.106, 12.105, 6.188], [12.466, 4.115, 1.194], [11.325, 2.837, 8.584], [2.129, 4.955, 5.15], [4.818, 3.655, 11.378], [0.619, 0.534, 4.29], [6.897, 7.016, 12.157], [13.194, 7.419, 12.991], [11.88, 12.679, 3.41], [6.848, 12.619, 6.951], [2.464, 8.472, 8.01]]}}, "run_times": ["melt and quench on a learned NEP in LAMMPS, and an anneal on PET-MAD-S 1.6, 6 runs (100 atoms): 1,199 to 1,270 s each on 4 vCPUs (AMD EPYC).", "r²SCAN+rVV10 relaxation in VASP, 6 runs (100 atoms): 314 to 1,078 s each on 16 vCPUs (AMD EPYC, Intel Xeon).", "r²SCAN response to a field in VASP, with no result: 4,849 s on 16 vCPUs (AMD EPYC).", "r²SCAN+rVV10 elastic constants in VASP, 6 runs (100 atoms): 660 to 1,376 s each on 16 vCPUs (AMD EPYC, Intel Xeon).", "HSE06 levels in VASP, 4 runs (100 atoms): 182 to 244 s each on 16 vCPUs (AMD EPYC, Intel Xeon).", "r²SCAN optical spectrum in VASP, 4 runs (100 atoms): 406 to 641 s each on 16 vCPUs (AMD EPYC, Intel Xeon).", "r²SCAN response to a field in VASP, 3 runs (100 atoms): 1,670 to 3,053 s each on 16 vCPUs (AMD EPYC, Intel Xeon).", "r²SCAN+rVV10 force constants in VASP, 3 runs (100 atoms): 435 to 789 s each on 16 vCPUs (AMD EPYC, Intel Xeon)."]}